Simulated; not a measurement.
{"formula": "Rb3AlH6", "space_group": "Fm-3m", "property": "effective masses", "method": {"name": "r²SCAN without spin–orbit coupling or phonons, as the bare bands' conductivity masses, averaged over each edge's carriers at 300 K", "program": "The DFT code and BoltzTraP2 26.3.1", "known_error": "In our tests against HSE06 with spin–orbit coupling, r²SCAN's mean masses were 8% off for the electrons of 12 semiconductors and 13% off for the holes of nine, which were mostly too light."}, "notes": ["The distance to the next band is the least at one k-point, among the states within 0.1 eV of the edge.", "Coordinates of k are in the reciprocal axes of the conventional cell.", "The remaining notes are on the crystal's structure and ground state.", "The gap in r²SCAN is typically 20 to 30% too narrow, by our tests."], "caution": "The crystal's structure or ground state is in some doubt; see the notes after the results.", "structure": {"cell": {"a": 8.805}, "sites": [["Rb", "4a", 0, 0, 0], ["Rb", "8c", 0.25, 0.25, 0.25], ["Al", "4b", 0.5, 0.5, 0.5], ["H", "24e", 0.2995, 0, 0]], "relaxed_in": "r²SCAN", "starting_structure": "a calculated one from the Alexandria database"}, "values": {"electron_mass_mₑ": 0.4, "electron_density_of_states_mass_mₑ": 0.41, "effective_density_of_conduction_states_at_300_K_per_cm3": 6.6e+18, "conduction_bottom_at": "Γ", "distance_to_the_next_conduction_band_eV": 1.83, "hole_mass_mₑ": 2.7, "hole_density_of_states_mass_mₑ": 16, "effective_density_of_valence_states_at_300_K_per_cm3": 1.6e+21, "valence_top_at": "near k = (0.57, 0.57, 0)", "distance_to_the_next_valence_band_eV": 0.0}, "ground_state": {"method": "r²SCAN", "program": "dft", "energy_above_hull_meV_per_atom": 10, "magnetic_order": "none"}, "notes_on_the_results": {"notes": ["The remaining notes are on the crystal's structure and ground state.", "Learned potentials relaxed some other structures of this formula and put them higher, and DFT didn't calculate them, so one may still be lower."]}, "run_times": {"this_property": ["r²SCAN single point with band energies, 4 runs (10 atoms, 4×4×4 k-mesh): from 7 s (bands at 1 k-point) to 11 s (bands at 38 k-points) on 4 vCPUs (Intel Xeon), summing to 38 s.", "r²SCAN single point with band energies, 3 runs (10 atoms, 4×4×4 k-mesh): from 6 s (bands at 248 k-points) to 9 s (bands at 320 k-points) on 16 vCPUs (Intel Xeon), summing to 21 s.", "BoltzTraP2, band interpolation and Boltzmann transport (10 atoms, 3 bands, 390 irreducible k-points): 11 s on 4 vCPUs (AMD EPYC).", "Together these used 8.9 vCPU-minutes."]}}